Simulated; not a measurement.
{"formula": "YIr2GaSi", "space_group": "P4/nmm", "property": "band gap", "method": {"name": "HSE06, without phonons or spin–orbit coupling", "program": "dft", "known_error": "In our tests HSE06 closed several narrow gaps, of up to 0.3 eV, and an optical one of 0.75 eV. A zero can also be false where the real crystal has a lower symmetry."}, "structure": {"origin_choice": 2, "cell": {"a": 4.087, "c": 10.244}, "sites": [["Y", "2c", 0.25, 0.25, 0.2462], ["Ir", "2a", 0.75, 0.25, 0], ["Ir", "2c", 0.25, 0.25, 0.6467], ["Ga", "2b", 0.75, 0.25, 0.5], ["Si", "2c", 0.25, 0.25, 0.8754]], "relaxed_in": "r²SCAN", "starting_structure": "a calculated one, made by putting other elements into a structure from the Materials Project or the Crystallography Open Database and relaxing it with the learned potential PET-OMat"}, "values": {"band_gap_eV": 0.0, "band_gap_with_spin_orbit_eV": null}, "ground_state": {"method": "r²SCAN", "program": "dft", "energy_above_hull_meV_per_atom": 0, "band_gap_eV": 0.0, "band_gap_with_spin_orbit_eV": 0.0, "magnetic_order": "none"}, "notes_on_the_results": {"notes": ["HSE06 with spin–orbit coupling wasn't run, since so plain a metal would have no gap with it either."]}, "run_times": {"this_property": ["HSE06 single point with band energies (10 atoms, 147 k-points, bands at 9 k-points): 29 s on 16 vCPUs (AMD EPYC)."]}}